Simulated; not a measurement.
{"step": "Cu(hfac)(cod)* → Cu(cyclo[CCH2CH2CHCHCH2CH2CH])(hfac)* + H*", "abbreviations": {"cod": "1,5-cyclooctadiene, C8H12", "hfac": "hexafluoroacetylacetonate, C5HO2F6"}, "face": "θ-CuAl₂(001)", "about": "Part of a network of reactions for the thermal atomic layer deposition of CuAl2 on itself. The slab was cut from the crystal at rev-vdW-DF2's lattice (a = 6.044, c = 4.870 Å), and is 7.1 Å thick, with its lowest 55% of atoms held and Al outermost. In rev-vdW-DF2 it had the lowest surface energy of 29 endings of 9 low-index faces that aren't polar, each in its smallest cell, at chemical potentials midway between those of the film's equilibria with its two neighbouring solids. In rev-vdW-DF2's tests of this slab with Cl, CO and an adatom, a finer k-mesh than the energies' moved an energy of adsorption by up to 0.07 eV (5.8%), a wider cell (where the site was the same) by 0.02 eV (1.8%), and more held layers by 0.10 eV (8.0%), where the percentages are of those energies' mean size. The film is taken to be this form of the crystal, though it may grow in another, or be amorphous.", "method": "Plane-wave PAW DFT in our DFT code. rev-vdW-DF2 made the structures and vibrations, from starts that learned potentials proposed, and r²SCAN+rVV10, optB88-vdW and RPBE are single points on those structures. optB88-vdW is close kin to rev-vdW-DF2, so their agreement shows little, and RPBE has no dispersion, so it binds large fragments too weakly. A star marks what is adsorbed. Each fragment is alone in its cell on a clean face, where a film that grows is crowded and rough. Energies are electronic, with no zero-point energy unless they say so. The slab is Al80Cu30, with its lowest 60 atoms held, in a cell of 1.83 nm² by 27.5 Å, with a dipole correction. Its k-mesh is 2×2 shifted for structures and 3×3 for energies, which are extrapolated from a Gaussian smearing of 0.2 eV. Each energy had a search for lower electronic states. rev-vdW-DF2's also tested for a magnet, and the other methods have spin only where it found one. Wavenumbers are with the slab held still, so by the reduced mass the stretch of a bond to one of its atoms is too low, by up to about half where that atom is much the lighter. Reactants and products are each at their lowest found, and apart, from runs that aren't among those timed here. For a metal complex that any cycle doses, a whole silane, H2, O2, O3 and N2O, that is only among the forms in which it lands from the gas. Free molecules and solids were relaxed in rev-vdW-DF2 too, in cells and meshes of their own, and each method has one cutoff for them and the slab. Atoms count as bonded within 1.22 times the sum of their covalent radii plus 0.1 Å, and hollows of different stacking aren't told apart.", "search": "The learned potential PET-MAD began 18 scans and 40 guesses with the bonds half made, and refined the lowest, which it also tried at 24 other places. Another learned potential climbed from 32 copies of the lowest tops. A second search began from a low pose of Cu(hfac)(cod)* that DFT had relaxed, and DFT also tried pulling that apart. DFT tried 6 of the lowest paths, and a lower one may exist. Moves between sites and conformers are taken to be faster than the step. One calculator jumped between all these structures, which is the likely cause of any warning on its trajectory's energy.", "known_errors": ["Against 15 barriers of small molecules on Ru, Rh, Ir and NiAl, derived from measurements (three are those of functionals that match molecular beams, one of them RPBE), the mean absolute error was 0.41 eV (46% of the mean size) in rev-vdW-DF2, 0.50 (55%) in r²SCAN+rVV10, 0.35 (39%) in optB88-vdW and 0.16 (18%) in RPBE. On average rev-vdW-DF2 put the 7 from the gas 0.56 eV (77%) too low, the 5 splittings on the surface 0.29 eV (31%) too low and the 3 recombinations 0.28 eV (22%) too high. In rev-vdW-DF2, 29 differences between them of over 0.2 eV (0.87 on average) were 58% off, and 86% had the right sign. So rev-vdW-DF2 missed our pass mark (0.2 eV and 25%, with differences under 50% off and 85% right in sign). RPBE met it. Trends between faces are barely tested. No measured case had a halogen, a precursor or a large ligand, or was on Mo or a silicide.", "In all 26 whole reactions that were checked against tabulated enthalpies (of metal halides, carbonyls and RuO₄), all four methods put the way from the gaseous precursor to the film too far uphill, by a mean 1.6 to 1.9 eV a molecule (47% to 57% of the mean size). Their spread doesn't show this error, and how it's shared among the steps is unknown.", "A random 162 steps were searched again on PET-MAD alone, about three times as hard and from another seed. In rev-vdW-DF2 its top was over 0.1 eV lower (about 14% of a typical barrier) in 24, and that much higher in 11. Only 10 of the lower ones were converged saddles that lead to the products, and those were at most 0.5 eV lower.", "As a test of the program alone, VASP made r²SCAN+rVV10 single points on the same structures for 1099 steps of smaller fragments without spin. Its barriers differed from our DFT code's by a mean 0.004 eV (0.6% of their mean size), and by at most 0.03."], "outcome": "The top is a saddle that was converged on DFT's forces, with a negative curvature along its mode. DFT relaxations from its two sides gave the structures before and after it. Those could stop at 0.05 eV/Å, so either may be a shelf and no true minimum.", "reaction_energy_eV": {"rev-vdW-DF2": -0.32, "r²SCAN+rVV10": -0.41, "optB88-vdW": -0.38, "RPBE": -0.18, "range": "0.23 eV, 71% of their mean size (0.09 eV without RPBE)", "signs": "agree"}, "in_rev-vdW-DF2": {"apart": {"Cu(hfac)(cod)*": "Cu to 1 Al; O to 1 Al; C to 1 Al; O to 2 Al", "Cu(cyclo[CCH2CH2CHCHCH2CH2CH])(hfac)*": "Cu to 3 Al; C to 1 Al (×2); O to 2 Al; O to 1 Al", "H*": "H to 1 Al"}, "along_the_path": {"before": {"eV_against_the_top_on_the_structures_mesh": -1.49, "parting_C12–H13_Å": 1.1, "bonded": "Cu to 1 Al; O to 1 Al; C to 1 Al; O to 2 Al"}, "top": {"eV_against_the_top_on_the_structures_mesh": 0.0, "parting_C12–H13_Å": 1.48, "bonded": "Cu to 1 Al; C to 1 Al (×2); H to 1 Al; O to 1 Al (×2)"}, "after": {"eV_against_the_top_on_the_structures_mesh": -0.98, "parting_C12–H13_Å": 2.97, "bonded": "C to 1 Al (×2); H to 1 Al; O to 1 Al (×2)"}}, "at_the_top": {"bonds_to_the_slab_Å": {"Cu1–Al(s)": [2.92], "C12–Al(s)": [2.15], "H13–Al(s)": [1.83], "O22–Al(s)": [1.84], "C26–Al(s)": [2.13], "O27–Al(s)": [1.84]}, "own_bonds_Å": {"Cu1–C2": 2.25, "Cu1–C4": 2.23, "C2–C4": 1.37, "C4–C6": 1.51, "C6–C9": 1.56, "Cu1–C12": 2.15, "C9–C12": 1.53, "Cu1–C14": 2.06, "C12–C14": 1.41, "C14–C16": 1.51, "C2–C19": 1.51, "C16–C19": 1.56, "Cu1–O22": 2.13, "O22–C23": 1.37, "C23–C24": 1.35, "C24–C26": 1.48, "Cu1–O27": 2.11, "C26–O27": 1.44, "C26–C28": 1.52, "C28–F29": 1.37, "C28–F30": 1.36, "C28–F31": 1.36, "C23–C32": 1.5, "C32–F33": 1.35, "C32–F34": 1.36, "C32–F35": 1.38}, "bader_charge_e": -2.83, "bader_charges_e": {"Cu1": 0.66, "C2": -0.08, "C4": -0.09, "C6": 0.05, "C9": 0.03, "C12": -0.59, "C14": -0.11, "C16": 0.05, "C19": 0.04, "O22": -1.32, "C23": 0.51, "C24": -0.03, "C26": 0.01, "O27": -1.3, "C28": 1.68, "F29": -0.63, "F30": -0.64, "F31": -0.67, "C32": 1.69, "F33": -0.63, "F34": -0.62, "F35": -0.65}, "work_function_eV": {"clean": 4.06, "with_it": 3.85}, "largest_move_of_a_slab_atom_Å": 0.62, "wavenumbers_cm-1": "1051i 34 40 41 52 54 63 71 78 88 98 105 110 131 146 162 168 175 196 214 218 240 256 270 273 297 312 331 346 375 390 410 435 451 462 489 498 509 518 551 583 611 627 649 671 685 709 729 734 777 779 792 819 834 841 849 869 885 927 932 953 966 987 990 1007 1016 1023 1056 1071 1077 1091 1135 1155 1164 1168 1187 1207 1229 1250 1251 1279 1283 1308 1309 1323 1374 1405 1423 1430 1437 1461 1558 1631 2903 2914 2929 2947 2954 2971 2985 2991 3009 3058 3072 3101"}}, "notes": ["Whatever has over nine atoms other than H is in a wider cell than the rest. Each energy is taken against its own cell's clean slab."], "doubts": ["Some of these results are doubtful; see the notes after them."], "notes_on_the_results": {"doubts": ["Cu(cyclo[CCH2CH2CHCHCH2CH2CH])(hfac)* moves an atom of the slab by 0.78 Å, so it doesn't simply lie on the face as that was cut.", "On PET-MAD the molecule broke as it landed in 19 of 112 tries, so it probably also has a faster way to split than this one."]}, "run_times": ["a search for a fragment's poses with the learned potential PET-MAD (145 atoms): 3,083 s on 16 vCPUs (AMD EPYC).", "a search for a step's saddles with the learned potential PET-MAD, 2 runs (145 atoms): 2,480 to 2,684 s each on 16 vCPUs (AMD EPYC, Intel Xeon).", "rev-vdW-DF2 search for a saddle and its ends in our DFT code, with the learned potential PET-MAD choosing the steps, 6 runs (145 atoms): 1,737 to 31,664 s each on 16 vCPUs (AMD EPYC, Intel Xeon).", "rev-vdW-DF2 relaxation of a slab in our DFT code (110 atoms): 31 s on 16 vCPUs (AMD EPYC).", "rev-vdW-DF2 single point on a slab in our DFT code, with a search for lower electronic states, 3 runs (110 to 145 atoms): 26 to 601 s each on 16 vCPUs (AMD EPYC, Intel Xeon).", "r²SCAN+rVV10 single point on a slab in our DFT code, with a search for lower electronic states, 2 runs (110 to 145 atoms): 165 to 373 s each on 16 vCPUs (AMD EPYC, Intel Xeon).", "optB88-vdW single point on a slab in our DFT code, with a search for lower electronic states, 2 runs (110 to 145 atoms): 61 to 226 s each on 16 vCPUs (AMD EPYC, Intel Xeon).", "RPBE single point on a slab in our DFT code, with a search for lower electronic states, 2 runs (110 to 145 atoms): 47 to 78 s each on 16 vCPUs (AMD EPYC).", "searches for saddles and their ends with a learned potential, and not DFT (145 atoms): 31 s on one shared H100.", "rev-vdW-DF2 relaxation of a held top in our DFT code, with the learned potential PET-MAD choosing the steps (145 atoms): 105 s on 16 vCPUs (AMD EPYC).", "rev-vdW-DF2 force constants of an adsorbate by finite differences in our DFT code, 6 runs (145 atoms): 777 to 2,215 s each on 16 vCPUs (AMD EPYC, Intel Xeon)."]}